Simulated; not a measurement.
{"material": "Cr(110) on Al₂O₃(11−20) (corundum structure)", "family": "metal films on oxides and halides", "design": {"metal": "Cr(110)", "substrate": "Al2O3(11-20)"}, "interface": "Cr(110) on Al₂O₃(11−20) (corundum structure)", "metal_structure": "bcc", "model": "A clean film on a clean face, at 0 K. It is strained to a common cell with at least six of its atoms to a layer, and never to a smaller one or a multiple of that, even where the two lattices match, so it usually meets the face at many different sites. The work of adhesion is the work to part them, or twice the metal's surface energy if that is less. The contact angle follows from it by the Young–Dupré equation.", "method": "r²SCAN+rVV10 with PAW at 450 eV, in our DFT code. The learned potential PET-MAD searched for the face's reconstruction and the film's placing, and DFT relaxed the lowest that it found, with the ceramic's lower half held and the film's outer layers rigid. There is no dipole correction. Each material's crystal and surface energy, and an insulator's band edges, were calculated once beforehand, and aren't among this design's timed runs.", "check_against_measurements": {"summary": "The work of adhesion was compared with published wetting, mostly read at second hand (Harding 1970, Ogino 1973, Li 1992, Gladkikh 2015, and others). Nearly all is of liquid drops, whose works were divided by 0.78, the median ratio of the liquids' measured tensions to the calculated surface energies. On 46 pairs, changes were 0.73 J/m² off, against 0.84 for predicting none, but changes of substrate alone were no better than predicting none, and Fe, Co and Ni on silica came out about 1 J/m² too low. So the least change is supported only for a change of metal. A single contact angle, fitted to all pairs, does better, at 0.60. Pairs that reacted in the laboratory were left out, though some are allowed here, such as Ti on MgO. The angle was not scored, and the height and the barrier are unchecked. Three pairs that were found later, on Y₂O₃ and BaTiO₃, were missed by 0.4 to 0.6 J/m², and leave those figures nearly as they are. Only 16 of the listed crystals were compared, so the rest are unchecked, as are films of Sb, Bi and compounds.", "properties": {"work of adhesion": {"bar": "missed, with an error in a change of 0.73 J/m² where at most 0.45 was allowed, and 73% of signs right where 80% were needed", "least_change_taken_as_resolved": "0.8 J/m²"}}, "failed": {"a work of adhesion's change between two substrates": "an error in a change of 0.68 J/m², against a bar of 0.45 and 0.60 for predicting no change"}}, "warnings": ["This method makes chromium far too magnetic, with 2.4 to 2.8 μB inside test films and a lattice constant of 2.945 Å in our DFT code, and 2.7 μB and 2.950 Å for the crystal in VASP, against a measured 0.62 μB and 2.884 Å (as quoted by Harris-Lee et al. 2021, arXiv:2103.02532). Held nonmagnetic, in cells of other strains, its surface energy was a quarter higher, and its work to part about 0.1 J/m² higher on three oxides and 1.0 higher on one nitride. So its values needn't be real chromium's.", "The pair was screened for reactions by a potential with no spin, which can miss this metal's."], "work_of_adhesion_J_per_m2": 2.24, "work_to_part_J_per_m2": 2.24, "work_to_part_before_sides_relax_J_per_m2": 2.84, "work_to_part_by_PET_MAD_J_per_m2": 2.13, "given_back_as_sides_relax_J_per_m2": {"film": 0.07, "ceramic": 0.54}, "contact_angle_degrees": 107, "metal_surface_energy_J_per_m2": 3.13, "ceramic_surface_energy_mean_of_both_faces_J_per_m2": 2.51, "first_layer_above_highest_ceramic_atom_angstrom": 1.7, "first_layer_to_nearest_ceramic_atom": {"Cr–O": {"least_angstrom": 2.0, "mean_angstrom": 2.39, "film_atoms": 6, "film_atoms_near_the_least": 4, "near_means_within_angstrom": 0.35}, "Cr–Al": {"least_angstrom": 2.77, "mean_angstrom": 2.88, "film_atoms": 6, "film_atoms_near_the_least": 6, "near_means_within_angstrom": 0.35}}, "in_the_top_angstrom_of_a_cell_of_the_bare_face": "3 O and 4 Al", "area_angstrom2": 35.6, "film_principal_strains": [0.038, -0.0684], "angle_as_laid_between_film_shortest_in_plane_bond_and_face_shortest_repeat_degrees": 0.0, "k_mesh": [5, 4, 1], "electron_barrier_with_HSE06_edges_eV": 3.36, "ceramic_HSE06_gap_on_its_mesh_eV": 8.16, "barrier_range_over_the_middle_atoms_eV": 0.3, "barrier_definition": "The bulk's HSE06 conduction edge, lined up on the electrostatic potential at the slab's middle atoms, less the slab's r²SCAN+rVV10 Fermi level. The range is the span of those atoms' line-ups. That span is between single sites of a thin, relaxed slab, and isn't the mean's error. In 173 test designs the innermost atoms alone moved the mean by at most about 0.25 eV.", "bulk_HSE06_and_r2SCAN_edges_seconds_on_16_CPUs": 27, "structure_relaxed_by_PET_MAD": {"cell_angstrom": [[0.521, 5.094, 0.0], [-6.986, 0.0, 0.0], [0.0, 0.0, 27.632]], "elements": ["O", "O", "O", "Al", "Al", "Al", "Al", "O", "O", "O", "O", "O", "O", "Al", "Al", "Al", "Al", "O", "O", "O", "O", "O", "O", "Al", "Al", "Al", "Al", "O", "O", "O", "O", "O", "O", "Al", "Al", "Al", "Al", "O", "O", "O", "Cr", "Cr", "Cr", "Cr", "Cr", "Cr", "Cr", "Cr", "Cr", "Cr", "Cr", "Cr", "Cr", "Cr", "Cr", "Cr", "Cr", "Cr", "Cr", "Cr", "Cr", "Cr", "Cr", "Cr"], "positions_angstrom": [[-1.228, 5.091, 5.5], [-4.003, 1.808, 5.752], [-5.955, 3.285, 5.753], [-2.392, 1.327, 6.387], [-0.582, 3.762, 6.388], [-4.218, 3.486, 6.476], [-5.741, 1.606, 6.475], [-0.517, 1.777, 7.044], [-2.457, 3.316, 7.046], [-4.719, 5.094, 7.277], [-4.98, 2.546, 7.971], [-0.229, 4.333, 8.097], [-2.744, 0.761, 8.097], [-5.553, 4.073, 8.82], [-4.406, 1.021, 8.821], [-0.939, 1.064, 8.76], [-2.034, 4.03, 8.76], [-6.23, 0.78, 9.521], [-3.728, 4.314, 9.521], [-1.486, 2.547, 9.713], [-1.748, -0.0, 10.28], [-3.988, 1.762, 10.478], [-5.973, 3.332, 10.476], [-2.3, 1.5, 11.18], [-0.67, 3.591, 11.176], [-4.164, 3.59, 11.178], [-5.799, 1.5, 11.191], [-0.511, 1.774, 11.921], [-2.475, 3.324, 11.9], [-4.685, 5.093, 12.097], [-4.982, 2.573, 12.656], [-0.261, 4.304, 12.887], [-2.723, 0.793, 12.898], [-5.527, 4.069, 13.615], [-4.444, 1.095, 13.627], [-0.958, 1.078, 13.598], [-2.049, 4.05, 13.53], [-6.22, 0.798, 14.107], [-3.704, 4.257, 14.274], [-1.584, 2.607, 14.559], [-1.084, 4.175, 16.067], [1.304, 5.841, 16.056], [-3.076, 7.647, 15.927], [-0.768, 6.626, 16.219], [1.199, 3.274, 16.311], [-3.218, 5.068, 16.066], [-2.042, 5.89, 18.04], [0.465, 7.555, 18.074], [-4.521, 4.192, 18.023], [0.166, 4.991, 18.11], [-4.268, 6.686, 18.062], [-2.318, 3.326, 18.037], [-1.072, 4.155, 20.049], [1.43, 5.853, 20.049], [-3.053, 7.551, 20.049], [-0.812, 6.702, 20.049], [1.17, 3.306, 20.049], [-3.314, 5.004, 20.049], [-2.063, 5.853, 22.132], [0.44, 7.551, 22.132], [-4.565, 4.155, 22.132], [0.179, 5.004, 22.132], [-4.304, 6.702, 22.132], [-2.323, 3.306, 22.132]]}, "structure_relaxed_by_DFT": {"cell_angstrom": [[0.521, 5.094, 0.0], [-6.986, 0.0, 0.0], [0.0, 0.0, 27.632]], "elements": ["O", "O", "O", "Al", "Al", "Al", "Al", "O", "O", "O", "O", "O", "O", "Al", "Al", "Al", "Al", "O", "O", "O", "O", "O", "O", "Al", "Al", "Al", "Al", "O", "O", "O", "O", "O", "O", "Al", "Al", "Al", "Al", "O", "O", "O", "Cr", "Cr", "Cr", "Cr", "Cr", "Cr", "Cr", "Cr", "Cr", "Cr", "Cr", "Cr", "Cr", "Cr", "Cr", "Cr", "Cr", "Cr", "Cr", "Cr", "Cr", "Cr", "Cr", "Cr"], "positions_angstrom": [[-1.228, 5.091, 5.5], [-4.003, 1.808, 5.752], [-5.955, 3.285, 5.753], [-2.392, 1.327, 6.387], [-0.582, 3.762, 6.388], [-4.218, 3.486, 6.476], [-5.741, 1.606, 6.475], [-0.517, 1.777, 7.044], [-2.457, 3.316, 7.046], [-4.719, 5.094, 7.277], [-4.98, 2.546, 7.971], [-0.229, 4.333, 8.097], [-2.744, 0.761, 8.097], [-5.553, 4.073, 8.82], [-4.406, 1.021, 8.821], [-0.939, 1.064, 8.76], [-2.034, 4.03, 8.76], [-6.23, 0.78, 9.521], [-3.728, 4.314, 9.521], [-1.486, 2.547, 9.713], [-1.745, 0.005, 10.27], [-3.99, 1.768, 10.468], [-5.974, 3.33, 10.467], [-2.307, 1.508, 11.176], [-0.667, 3.603, 11.184], [-4.172, 3.599, 11.185], [-5.797, 1.506, 11.183], [-0.502, 1.791, 11.895], [-2.481, 3.33, 11.887], [-4.729, 5.101, 12.071], [-4.978, 2.563, 12.665], [-0.274, 4.308, 12.888], [-2.714, 0.815, 12.886], [-5.512, 4.067, 13.619], [-4.456, 1.077, 13.637], [-0.94, 1.118, 13.54], [-2.057, 4.028, 13.521], [-6.276, 0.763, 14.185], [-3.702, 4.378, 14.196], [-1.514, 2.58, 14.526], [-1.358, 3.86, 16.198], [1.093, 5.537, 16.151], [-3.443, 7.259, 16.316], [-1.17, 6.429, 16.196], [0.901, 3.048, 16.336], [-3.617, 4.769, 16.158], [-2.379, 5.571, 18.357], [0.101, 7.253, 18.359], [-4.894, 3.898, 18.378], [-0.168, 4.729, 18.363], [-4.635, 6.4, 18.377], [-2.648, 3.04, 18.358], [-1.405, 3.876, 20.489], [1.097, 5.574, 20.489], [-3.387, 7.272, 20.489], [-1.145, 6.423, 20.489], [0.837, 3.027, 20.489], [-3.647, 4.725, 20.489], [-2.396, 5.574, 22.572], [0.106, 7.272, 22.572], [-4.898, 3.876, 22.572], [-0.154, 4.725, 22.572], [-4.638, 6.423, 22.572], [-2.656, 3.027, 22.572]]}, "run_times": ["search of a film's placings with PET-MAD (64 atoms): 37 s on 16 vCPUs (AMD EPYC).", "r²SCAN+rVV10 relaxation of a slab in our DFT code, 5 runs (24 to 64 atoms): 32 to 834 s each on 16 vCPUs (AMD EPYC).", "r²SCAN+rVV10 levels of a slab in our DFT code (64 atoms): 114 s on 16 vCPUs (AMD EPYC)."]}